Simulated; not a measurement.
{"formula": "Sn2SeBrCl", "space_group": "P2/c", "property": "spin–orbit splittings at the band edges", "method": {"name": "r²SCAN with spin–orbit coupling", "program": "dft", "known_error": "In our tests on 11 semiconductors with no atom heavier than tellurium, r²SCAN's split-off energies were typically 5% under the measured ones (in Carrier and Wei, arXiv:cond-mat/0403409), while its gaps are usually too narrow, and its spin splittings have had only one test against measurement (Sakano et al., arXiv:1205.3005)."}, "notes": ["The bands, and so the gap, were made self-consistent with spin–orbit coupling, with no atom moved.", "The crystal has an inversion, which with time reversal keeps every level twofold, so no band's spins are split.", "Coordinates of k are in the reciprocal axes of the conventional cell."], "caution": "The crystal's structure or ground state is in some doubt; see the notes after the results.", "structure": {"cell": {"a": 7.096, "b": 6.705, "c": 7.105, "beta": 111.31}, "sites": [["Sn", "4g", 0.2524, 0.3028, 0.0671], ["Se", "2e", 0, 0.4791, 0.25], ["Br", "2f", 0.5, 0.691, 0.25], ["Cl", "2a", 0, 0, 0]], "relaxed_in": "r²SCAN+rVV10", "starting_structure": "a calculated one from the Alexandria database"}, "values": {"r²SCAN_gap_without_the_coupling_eV": 1.09, "r²SCAN_gap_with_the_coupling_eV": 1.05, "valence_top_at": "Γ", "conduction_bottom_at": "zone-boundary point k = (0, 0.5, 0)", "valence_spin_splitting_meV": 0, "valence_spin_splitting_coefficient_α_eV_Å": 0, "conduction_spin_splitting_meV": 0, "conduction_spin_splitting_coefficient_α_eV_Å": 0}, "ground_state": {"method": "r²SCAN+rVV10", "program": "dft", "energy_above_hull_meV_per_atom": 100, "magnetic_order": "none"}, "notes_on_the_results": {"notes": ["Without the coupling, neither edge is a threefold level that lies clear of the other bands, so no split-off energy is given.", "The remaining notes are on the crystal's structure and ground state.", "At its size, the gap in r²SCAN+rVV10 is typically 20 to 40% too narrow, by our tests, and can be under half the real one."]}, "run_times": {"this_property": ["r²SCAN single point, 2 runs (10 atoms): 5 s (36 k-points) and 11 s (150 k-points) on 4 vCPUs (AMD EPYC).", "r²SCAN single point with band energies (10 atoms, 36 k-points, bands at 89 k-points): 6 s on 16 vCPUs (AMD EPYC).", "r²SCAN single point with band energies (10 atoms, 36 k-points, bands at 21 k-points): 7 s on 4 vCPUs (AMD EPYC).", "r²SCAN+SOC single point with band energies (10 atoms, 36 k-points, with a search for the band edges over many further k-points): 7 s on 16 vCPUs (AMD EPYC).", "Together these used 5.0 vCPU-minutes."]}}